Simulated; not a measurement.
{"formula": "ZrAg4", "space_group": "Pnma", "property": "relaxed structure and formation energy", "method": {"name": "r²SCAN", "program": "dft", "known_error": "On alloys and other crystals with few anions or none in our tests, it missed measured formation enthalpies by 0.05 eV per atom and volumes by 1.5% on average. Its competing phases and elements may have used any of our builds. Put on one zero, their energies agreed within 0.13 meV per atom in nine of ten, but about one magnetic run in fifty ended in another state."}, "notes": ["A learned potential took the relaxation's first steps, and DFT finished it. No distortion of lower symmetry was looked for, except any that an order of spins or orbitals brings, so the crystal may be unstable against one.", "The hull is built from a list of measured and predicted phases of these elements, in the same method. Most of those were relaxed by a learned potential and then loosely by DFT, which in a few left the potential's cell as it was.", "In our tests the cohesive energies of 22 transition metals missed by 0.4 eV per atom on average, and a compound carries its elements' errors in proportion.", "The states at the Fermi level are averaged over about 0.1 eV.", "A label such as Ag1 counts that element's sites, in the structure's order.", "The formation energy is relative to ω-Zr (lower in r²SCAN than its usual form) and fcc Ag.", "Our list of phases has no other structure of this formula, so none was compared."], "values": {"formation_energy_eV_per_atom": -0.035, "energy_above_hull_meV_per_atom": 14, "cohesive_energy_eV_per_atom": 3.47, "band_gap_eV": 0.0, "states_at_fermi_level_per_eV_per_atom": 0.43, "unenhanced_sommerfeld_coefficient_mJ_per_K2_per_mol_of_atoms": 1.02, "density_g_per_cm3": 9.64, "volume_Å3_per_atom": 18.0, "magnetic_order": "none", "dimensions_of_bonding": 3, "is_polar": false, "nearest_neighbours_Å": {"Ag–Ag": 2.84, "Zr–Ag": 2.89}, "neighbours": {"Zr": "12 Ag at 2.89 to 3.00 Å [anticuboctahedron]", "Ag1": "9 Ag at 2.90 to 2.97 Å and 3 Zr (1 at 2.93 and 2 at 2.95 Å) [anticuboctahedron]", "Ag2": "8 Ag at 2.87 to 3.01 Å and 4 Zr (1 at 2.89, 1 at 2.93 and 2 at 2.96 Å) [anticuboctahedron]", "Ag3": "9 Ag at 2.84 to 3.01 Å and 3 Zr (1 at 2.90 and 2 at 2.96 Å) [anticuboctahedron]", "Ag4": "10 Ag at 2.84 to 2.97 Å and 2 Zr at 3.00 Å [anticuboctahedron]"}, "lowest_mixture_of_other_formulas": [{"formula": "Ag", "share_of_atoms": 0.6}, {"formula": "ZrAg", "space_group": "P4/nmm", "share_of_atoms": 0.4, "formation_energy_eV_per_atom": -0.123, "structure_is_from": "the Materials Project"}], "energy_above_that_mixture_meV_per_atom": 14}, "structure": {"cell": {"a": 5.07, "b": 4.904, "c": 14.483}, "sites": [["Zr", "4c", 0.1548, 0.25, 0.0964], ["Ag", "4c", 0.1548, 0.25, 0.2988], ["Ag", "4c", 0.1599, 0.25, 0.502], ["Ag", "4c", 0.1725, 0.25, 0.8962], ["Ag", "4c", 0.1742, 0.25, 0.7002]], "relaxed_in": "r²SCAN", "before_relaxation": {"source": "a guess, made by putting other elements into another crystal's structure, and relaxing or resizing it with learned potentials", "space_group": "Pnma", "cell": {"a": 5.083, "b": 4.903, "c": 14.502}, "sites": [["Zr", "4c", 0.1486, 0.25, 0.0958], ["Ag", "4c", 0.1467, 0.25, 0.2989], ["Ag", "4c", 0.1578, 0.25, 0.5032], ["Ag", "4c", 0.1776, 0.25, 0.8956], ["Ag", "4c", 0.1786, 0.25, 0.7014]]}}, "notes_on_the_results": {"notes": ["The relaxed crystal is itself among the listed phases, one built by analogy with a form of ZrAu₄.", "No lower state came from starting with parallel or opposed spins."]}, "run_times": {"relaxation_and_ground_state": ["The learned potential PET-MAD, first guess at the structure, which DFT may not use (20 atoms): 15 s on 4 vCPUs (AMD EPYC).", "r²SCAN single point, 3 runs (20 atoms): from 21 s (96 k-points, light settings) to 30 s (32 k-points, spin-polarised) on 4 vCPUs (Intel Xeon), summing to 76 s.", "r²SCAN single point, 9 runs: from 8 s (20 atoms, 100 k-points, spin-polarised, light settings) to 72 s (40 atoms, 48 k-points, spin-polarised, light settings) on 16 vCPUs, summing to 5.3 min.", "r²SCAN relaxation (20 atoms, 120 k-points, 6 steps): 79 s on 16 vCPUs (Intel Xeon).", "r²SCAN single point with band energies (20 atoms, 120 k-points, bands at 144 k-points): 42 s on 16 vCPUs (Intel Xeon).", "Together these used 2.1 vCPU-hours."]}}